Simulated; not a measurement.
{"formula": "Cd2BeO3", "space_group": "Cmc2_1", "property": "self-trapping of a carrier as a small polaron", "of": {"carrier": "electron"}, "method": {"name": "r²SCAN supercell at one k-point, searched from several distortions in PBEsol, with the carrier's self-interaction avoided by taking its energy from an orbital of the distorted, neutral cell and its forces from a run with a twentieth of it", "program": "VASP 6.6.1, with our DFT code for the permittivities", "known_error": "In 34 cases in oxides and halides, of which only three were free holes, it agreed with measurement on whether a carrier traps itself."}, "notes": ["A starting distortion around a single atom was calculated for Cd, and for no other element.", "The remaining notes are on the crystal's structure and ground state.", "The gap of an oxide of Zn, Cd, In or tetravalent Sn in r²SCAN is often half the real one."], "values": {"trapping_energy_eV": 0.0}, "structure": {"cell": {"a": 10.066, "b": 5.78, "c": 4.972}, "sites": [["Cd", "8b", 0.1554, 0.186, 0], ["Be", "4a", 0, 0.3484, 0.4795], ["O", "4a", 0, 0.4127, 0.1562], ["O", "8b", 0.1367, 0.1936, 0.5453]], "relaxed_in": "r²SCAN", "starting_structure": "a calculated one from the Alexandria database"}, "ground_state": {"method": "r²SCAN", "program": "our DFT code", "energy_above_hull_meV_per_atom": 82, "magnetic_order": "none"}, "notes_on_the_results": {"notes": ["The supercell has 72 atoms, and its images lie 9.9 Å apart. In that cell, at one mean-value k-point, away from Γ, VASP relaxed two starting distortions with PBEsol, in which none bound the electron, and then the likeliest of them with r²SCAN. In r²SCAN, at that k-point, the undistorted cell's lowest empty orbital is 61% on O and 36% on Cd, counting only what lies within spheres about the atoms, which would miss much of it if it is s-like.", "No self-trapped electron was found. From the likeliest starting structure it spread too far to count as localised in both functionals, even when the forces that it exerts on the atoms were artificially increased. So the trapping energy is given as 0. A large polaron, wider than the cell, isn't ruled out."]}, "run_times": {"this_property": ["Our DFT code, r²SCAN single point (12 atoms, 72 k-points): 12 s on 4 vCPUs (Intel Xeon Platinum 8259CL).", "Our DFT code, r²SCAN DFPT Γ-point phonons, permittivity and Born charges with their ground state (12 atoms, 160 k-points, further k-points of its own for the field's response): 1.7 min on 16 vCPUs (AMD EPYC)."]}}